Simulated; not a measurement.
{"formula": "CsSn2Cl5", "space_group": "I4/mcm", "property": "vacancy", "of": {"defect": "Cs vacancy", "charge": 0}, "method": {"name": "r²SCAN+rVV10 supercell, relaxed in a fixed cell", "program": "dft", "known_error": "In 25 pure metals the vacancy's energy was 0.3 eV from the measured one on average and up to 1.1 eV off, and five vacancies other than O's in compounds with a gap were 0.2 to 1.1 eV too low; no alloy or metallic compound was checked, and of magnetic compounds only two oxides, whose O vacancies were 0.3 and 0.9 eV too high."}, "notes": ["It is in a supercell of 64 atoms that repeats every 11.4 Å.", "In the compound the chemical potential of Cs is at most its element's, and wherever it is lower, the vacancy costs less by as much.", "Only the neutral defect was calculated, though in a crystal with a gap a charged one may cost less.", "The values leave out spin–orbit coupling.", "The remaining notes are on the crystal's structure and ground state.", "The gap of a halide in r²SCAN+rVV10 is typically 25 to 35% too narrow, by our tests."], "caution": "Some of these results are doubtful; see the notes after them.", "values": {"formation_energy_with_its_atom_put_in_its_element_eV": 5.51, "the_same_with_no_atom_moved_eV": 5.67, "element_as": "bcc Cs (space group Im-3m)", "change_of_net_moment_muB": null}, "structure": {"cell": {"a": 8.067, "c": 14.77}, "sites": [["Cs", "4a", 0, 0, 0.25], ["Sn", "8h", 0.1788, 0.6788, 0], ["Cl", "4c", 0, 0, 0], ["Cl", "16l", 0.1643, 0.6643, 0.3738]], "relaxed_in": "r²SCAN+rVV10", "starting_structure": "a measured one from the Crystallography Open Database"}, "ground_state": {"method": "r²SCAN+rVV10", "program": "dft", "energy_above_hull_meV_per_atom": 0, "magnetic_order": "none"}, "notes_on_the_results": {"notes": ["Relaxing moves the nearest atoms: 10 Cl by 0.02 Å outwards on average.", "It has no moment in this cell, where both spins share an odd number of electrons equally, though a lone vacancy would have at least one unpaired. The crystal's gap in r²SCAN+rVV10 is 3.26 eV, and the vacancy leaves 1.0 empty states about 0.1 eV above the valence band.", "Many real oxides, nitrides and halides trap a hole on one or two anions beside a cation's vacancy, and a functional without exact exchange tends to spread it. So such a vacancy's empty levels may lie much deeper in the gap, and nothing here shows that it is a shallow acceptor.", "A learned potential (PET-OMat) gave DFT its first guess, and found no other low minimum by pushing the atoms around this vacancy."]}, "run_times": {"this_property": ["The learned potential PET-OMat, relaxations of a supercell with a vacancy (63 atoms, 1 defect position): 41 s on 16 vCPUs (AMD EPYC).", "r²SCAN+rVV10 relaxation in a fixed cell, 2 runs (4 k-points): 21 s (64 atoms, 6 steps) and 22 s (63 atoms, 5 steps) on 16 vCPUs (AMD EPYC).", "r²SCAN+rVV10 single point, 4 runs (63 atoms): from 13 s (4 k-points) to 28 s (4 k-points, spin-polarised) on 16 vCPUs (AMD EPYC), summing to 88 s.", "r²SCAN+rVV10 single point (16 atoms, 32 k-points): 13 s on 4 vCPUs (AMD EPYC).", "Together these used 47 vCPU-minutes.", "Its runs, timed or not, include those on the perfect crystal, but not any shared ones behind its element's energy."]}}